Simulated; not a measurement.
{"material": "amorphous Sc₂O₃ on monolayer MoS₂", "family": "amorphous insulators on monolayer channels", "design": {"channel": "MoS2", "host": "Sc", "guest": null, "share": 0.2, "nitrogen": 0}, "what": "band alignment of amorphous Sc₂O₃ and monolayer MoS₂, as the mean of 15 stacks", "method": "A stack is periodic, with one perfect trigonal prismatic sheet of 12 formula units between the two faces of a film of the insulator. The film was melted and quenched alone by the learned potential PET-MAD, with every mass set to 25 u, and four hydrogens on each face, which extra anions balance (two H₂O in an oxide). Restraints kept it within 21 Å, the anions apart, and each hydrogen on an anion near its face. That potential, with D3's dispersion, laid the sheet on the film and set the stack's height. Then r²SCAN+rVV10 relaxed its atoms for up to about eight steps at Γ, and r²SCAN at one other k-point lined up the sheet and the film's middle by the potentials at their atoms. The insulator's edges are medians over 5 cells of the glass alone, which PET-MAD quenched and r²SCAN relaxed. They are from PBE0 with 1/ε∞ of exact exchange, in one snapshot of PET-MAD's zero-point and 300 K vibrations. The sheet is cut from the 2H crystal, as r²SCAN+rVV10 relaxes that. Its edges are the free sheet's in HSE06, each moved as spin–orbit coupling moves r²SCAN's. The code is our DFT code, but for the crystal, the spin–orbit shifts and the glass's ε∞, which are VASP's. VASP is version 6.6.1, in our patched build r9 for the channel, and our patched build r10 for the permittivity. Stacks and cells of the glass are tested by their structures, with limits of our own, and those that fail are left out of the means. A stack fails if its film flew apart in the melt, if its film is polarised, if it holds a molecule of N₂, or if it partly crystallised. A cell of the glass fails for either of the last two reasons, and also counts as partly crystallised if neighbouring cations' bond-order vectors q₆ overlap by over 0.5 on average. One with a bond between two anions is also run in r²SCAN on 2×2×2 k-points, and fails unless it has a gap of at least 0.5 eV there. Any that fail several tests are counted under only one. The method's own check against measurements was made without these tests. A film counts as polarised if its ions' formal charges, such as −2 for O, add up to a dipole of over 15 e Å, or if its potential varies by over 1 eV with depth. That potential is r²SCAN's at the atoms, less the bulk glass's, averaged over each of six layers 3 Å deep, and without the part that the two surfaces share in the median of this design's films. In 1 of the 5 cells of the glass that count, the conduction edge passes over a different number of empty levels in the snapshot than at rest, so its shift with the vibrations is partly a change of level. PET-MAD gives forces in two ways, as the gradient of its energy and by a quicker direct prediction, which needn't agree with it. The glass alone was quenched with the gradient. The stacks, and the glasses in the method's own check against measurements, were quenched with the direct forces. The optical permittivity is from r²SCAN in VASP.", "check_against_measurements": {"summary": "This method failed its check, against 20 barriers for holes by photoemission on MoS₂ and WS₂ of one or more layers. A change of insulator was 1.31 eV off (root mean square), where 0.5 was allowed and predicting no change gives 1.28. The values were 1.0 eV off, and the worst, one each of TiO₂ and ZnO, 2.5 eV. Three changes of channel on silica were 0.95 eV off, against 0.57. Six conduction edges by internal photoemission were from 0.4 eV too low to 1.4 eV too high. These figures are from before hydrogen was tethered to the anions in the melt. The channel's gap, which the barrier for electrons subtracts, is unchecked, as are the density, the permittivity and the bonds.", "properties": {}}, "caveats": ["A stack has a gap if r²SCAN gives it over 0.3 eV at its one k-point. The others are averaged in, and the mean is unsound if they are the majority.", "By our own rule, a cell is partly crystallised if its cations' strongest Bragg peak is over half a perfect crystal's. Glassy ones have 0.15 to 0.4 of it, and some lie between.", "The hybrid's gaps of these glasses can miss those of real films by about 2 eV either way. Silica's is 9.9 eV against a measured 8.9 (Afanas'ev and Stesmans, 2000).", "The quick quench leaves defects in some films, such as molecules of water, or silicon with under four anions."], "caution": "Some of these results are doubtful; see the notes after them.", "percent_of_stacks_with_a_gap": 100.0, "channel_gap_ev": 2.088, "values": {"electron_barrier_ev": 2.841, "hole_barrier_ev": 0.872, "insulator_gap_ev": 5.801, "density_g_cm3": 3.718, "optical_permittivity": 4.258}, "standard_errors_of_sampling": {"electron_barrier_ev": 0.14, "hole_barrier_ev": 0.113, "insulator_gap_ev": 0.154, "density_g_cm3": 0.042, "optical_permittivity": 0.049}, "standard_deviation_between_stacks_ev": 0.356, "with_the_glass_edges_from": {"r2scan": {"electron_barrier_ev": 2.256, "hole_barrier_ev": -0.025}, "hse06": {"electron_barrier_ev": 2.752, "hole_barrier_ev": 0.642}, "dielectric_dependent_pbe0_at_rest": {"electron_barrier_ev": 3.077, "hole_barrier_ev": 0.966}}, "tests_of_the_structures": {"stacks": {"calculated": 16, "passed": 15, "partly_crystallised": 1}, "cells_of_the_glass": {"calculated": 6, "passed": 5, "partly_crystallised": 1}}, "estimate_for_four_sheets": {"how": "No such stack was calculated. Four free sheets' edges are placed by the potentials at their outermost sheet's atoms, in the monolayer's line-up. They are from a 6×6 k-mesh, which can widen the gap by about 0.1 eV.", "electron_barrier_ev": 2.849, "hole_barrier_ev": 1.412, "channel_gap_ev": 1.541}, "definitions": "The barrier for holes is the channel's valence edge less the insulator's, and that for electrons is the insulator's conduction edge less the channel's. By our own rule, the glass's valence edge passes over one filled level for every 20 anions, which in oxides usually puts it 0.2 to 0.7 eV under the highest, and with nitrogen can put it further. Its conduction edge passes over up to as many empty levels that are spread over fewer than ten atoms.", "notes_on_the_results": {"caveats": ["The barriers rest on the dipoles of the film's faces, which the potential and the assumed amount of hydrogen set, and the standard errors leave that out. The potential feels no long-range field, and nothing keeps a film unpolarised. So a stack's barriers are for the film's middle, between faces whose own can differ by up to 1 eV in the stacks that count. An insulator that is grown on a sheet may meet it quite differently, and its screening of the sheet's gap isn't included."]}, "run_times": ["r²SCAN and HSE06 on the channel in our DFT code, 2 runs (3 to 12 atoms): 8 to 30 s each on 16 vCPUs (AMD EPYC, Intel Xeon).", "melt and quench of the film with PET-MAD, 16 runs (127 atoms): 1,315 to 2,535 s each on 4 vCPUs (AMD EPYC, Intel Xeon).", "relaxation of the sheet on the film with PET-MAD and D3, 16 runs (163 atoms): 254 to 570 s each on 4 vCPUs (AMD EPYC, Intel Xeon).", "r²SCAN+rVV10 relaxation of the stack in our DFT code, 16 runs (163 atoms): 51 to 267 s each on 16 vCPUs (AMD EPYC, Intel Xeon).", "melt, quench and vibrations of the glass with PET-MAD, on its energy's gradient, 6 runs (105 atoms): 5,042 to 5,521 s each on 4 vCPUs (AMD EPYC).", "r²SCAN relaxation of the glass in our DFT code, 6 runs (105 atoms): 100 to 505 s each on 16 vCPUs (AMD EPYC, Intel Xeon).", "levels of the glass in our DFT code, once with HSE06 and twice with dielectric-dependent PBE0, 6 runs (105 atoms): 187 to 273 s each on 16 vCPUs (AMD EPYC)."]}